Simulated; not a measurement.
{"formula": "Rb2MnI2Cl4", "space_group": "I4/mmm", "property": "band gap", "method": {"name": "HSE06, without phonons or spin–orbit coupling", "program": "dft", "known_error": "In our tests on 44 magnetic insulators of 3d metals, HSE06 missed the measured gap, mostly an edge of absorption, by 0.7 eV on average, and was usually too wide."}, "notes": ["The least direct gap is taken within one spin.", "Spin–orbit coupling, which is left out, may narrow this gap.", "In our tests on 207 iodides, it took 0.2 eV off the gap in the median, and up to 0.5.", "HSE06 can hold up moments and open a false gap in a compound that is really a metal, as many with one d electron or a mixed valence are.", "HSE06 with spin–orbit coupling isn't set up here for magnets.", "Coordinates of k are in the reciprocal axes of the conventional cell.", "The remaining notes are on the crystal's structure and ground state.", "r²SCAN+U+rVV10 can choose the wrong magnetic order, or give one to a crystal that really has none."], "caution": "The crystal's structure or ground state is in some doubt; see the notes after the results.", "structure": {"cell": {"a": 7.813, "c": 9.06}, "sites": [["Rb", "4d", 0, 0.5, 0.25], ["Mn", "2a", 0, 0, 0], ["I", "4e", 0, 0, 0.3234], ["Cl", "8h", 0.2064, 0.2064, 0]], "relaxed_in": "r²SCAN+U+rVV10 (U = 1.7 eV on Mn)", "starting_structure": "a calculated one from the Alexandria database"}, "values": {"band_gap_eV": 0.66, "gap_type": "between opposite spins", "valence_top_at": "Γ", "conduction_bottom_at": "zone-boundary point k = (0, 0, 1)", "least_direct_gap_eV": 1.17, "least_direct_gap_at": "zone-boundary point k = (0.5, 0.5, 0)", "band_gap_with_spin_orbit_eV": null, "sizes_of_the_largest_moments_within_atomic_spheres_μB": {"Mn": 3.6, "I": 0.24}}, "ground_state": {"method": "r²SCAN+U+rVV10", "program": "dft", "energy_above_hull_meV_per_atom": 132, "band_gap_eV": 0.23, "band_gap_with_spin_orbit_eV": 0.13, "magnetic_order": "ferromagnetic"}, "notes_on_the_results": {"notes": ["The valence top is in the minority spin, and the conduction bottom in the other.", "The remaining notes are on the crystal's structure and ground state.", "The crystal's relaxation moved far from the starting structure."]}, "run_times": {"this_property": ["HSE06 single point with band energies, 3 runs (9 atoms, 3×3×3 k-mesh, spin-polarised): from 12 s to 27 s (both of those: bands at 5 k-points) on 16 vCPUs, summing to 51 s.", "PBEsol+U single point, 2 runs (9 atoms, 2×2×2 k-mesh, spin-polarised): 8 to 9 s each on 4 vCPUs (Intel Xeon).", "PBEsol+U search for the lowest filling of the orbitals (9 atoms, 2×2×2 k-mesh, spin-polarised, light settings): 8 s on 4 vCPUs (Intel Xeon).", "Together these used 15 vCPU-minutes."]}}